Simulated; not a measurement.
{"material": "amorphous Ge₃₀S₅₀Te₂₀", "nominal_atomic_percent": {"Ge": 30.0, "S": 50.0, "Te": 20.0}, "how_its_cells_were_made": "A learned potential (a NEP) cooled 6 melts of about 100 atoms (starting temperature 1200 K) at 0.7 K/ps, under 0.3 GPa, and another, PET-MAD, annealed them. VASP, in r²SCAN+rVV10 without spin, then relaxed each glass's atoms and volume at 0 K. The melts were cooled under a load, which was chosen to bring six trial glasses near their measured densities. So fast a quench leaves more disorder than a real glass has, and the composition may really crystallise or unmix.", "cell": "Number 4 of 6. One cell's values scatter about the glass's.", "atoms_in_the_cell": {"Ge": 30, "S": 50, "Te": 20}, "structure": {"method": "A learned potential's quench, last relaxed in r²SCAN+rVV10 by our DFT code.", "cubic_cell_side_angstrom": 14.172, "positions_angstrom": {"Ge": [[9.41, 0.62, 6.59], [0.98, 1.26, 3.85], [12.01, 4.94, 12.07], [0.08, 3.38, 10.92], [1.48, 7.52, 0.06], [6.55, 10.11, 11.4], [2.6, 4.99, 5.74], [2.02, 8.01, 6.78], [12.99, 9.12, 1.64], [12.81, 5.71, 1.24], [8.43, 2.48, 8.58], [4.33, 5.87, 13.34], [5.98, 9.57, 3.44], [4.09, 1.36, 6.11], [8.72, 3.97, 11.21], [8.93, 0.13, 11.39], [2.03, 1.67, 9.42], [5.67, 2.92, 12.9], [13.46, 6.75, 7.02], [8.12, 0.06, 0.55], [13.43, 4.05, 4.59], [10.99, 11.93, 0.76], [13.47, 12.28, 3.14], [6.99, 0.9, 3.92], [12.0, 12.09, 6.43], [6.51, 13.99, 11.54], [5.35, 12.26, 5.34], [4.74, 9.08, 0.14], [9.94, 11.05, 11.56], [11.82, 9.5, 8.8]], "S": [[7.63, 0.5, 8.0], [6.21, 13.59, 13.73], [0.24, 10.29, 2.9], [2.92, 8.64, 1.4], [7.49, 1.8, 1.9], [11.56, 12.32, 4.27], [2.63, 7.1, 12.4], [4.55, 10.27, 12.42], [5.98, 10.44, 1.38], [9.83, 2.82, 6.91], [3.56, 2.56, 7.94], [9.05, 0.17, 4.47], [3.96, 13.39, 6.72], [1.32, 6.05, 7.8], [6.08, 2.31, 5.42], [12.51, 7.28, 2.79], [14.07, 2.31, 8.96], [10.33, 9.15, 10.48], [2.2, 2.9, 11.3], [5.02, 4.76, 11.58], [9.82, 0.64, 13.39], [6.01, 7.34, 13.83], [5.66, 13.38, 3.42], [11.66, 11.7, 12.81], [13.85, 5.57, 10.99], [8.99, 12.48, 1.64], [5.61, 1.64, 10.82], [12.2, 5.15, 6.13], [0.78, 5.49, 0.72], [1.07, 13.18, 4.15], [7.38, 4.22, 9.39], [3.07, 1.98, 4.23], [9.8, 2.0, 10.37], [9.84, 12.7, 10.1], [8.02, 3.8, 13.19], [11.28, 6.08, 13.81], [11.31, 13.99, 7.39], [12.74, 13.26, 1.27], [12.65, 2.82, 12.42], [13.89, 8.84, 13.78], [8.2, 10.63, 12.87], [10.36, 5.31, 10.6], [14.15, 8.6, 6.03], [12.03, 7.27, 8.63], [0.98, 5.28, 4.12], [13.73, 1.98, 5.41], [3.21, 7.25, 5.09], [10.91, 9.88, 1.61], [4.25, 10.46, 4.58], [10.83, 10.24, 6.93]], "Te": [[3.31, 1.26, 0.63], [8.83, 6.61, 6.34], [0.28, 12.11, 7.22], [0.83, 13.22, 12.28], [3.24, 9.52, 8.47], [5.77, 6.88, 3.31], [4.53, 7.29, 9.57], [6.1, 6.91, 6.19], [13.64, 11.08, 9.67], [12.03, 3.55, 2.44], [8.88, 4.67, 4.43], [8.29, 10.26, 4.35], [0.76, 2.01, 1.38], [7.13, 8.12, 9.78], [4.02, 4.47, 1.24], [7.38, 11.37, 6.69], [8.32, 6.42, 2.39], [5.96, 12.09, 9.84], [2.58, 12.76, 0.13], [2.47, 13.37, 10.06]]}}, "density": {"method": "The volume that VASP's r²SCAN+rVV10 gave after the learned potential's quench.", "known_error": "It was about 4% under the measured density in 32 chalcogenide glasses and films.", "g_per_cm3": 3.69}, "thermal_conductivity": {"method": "Calculated by the harmonic theory of Allen and Feldman, in r²SCAN+rVV10 without spin, by our plane-wave PAW DFT code. That relaxed the cell's atoms again at its volume, to 0.003 eV/Å, and found its force constants by perturbation theory, at 300 eV and Γ. They were interpolated to 4×4×4 wavevectors, with the long-ranged forces of the Born charges. A mode's diffusivity sums its couplings to the others by the heat flux, and we gave that sum's delta function a Gaussian's standard deviation of 0.52 meV, which is four spacings of the lower half of the modes. The modes have Bose–Einstein statistics, and the structure is frozen at every temperature. Anharmonicity, the long free paths of sound waves, any electrons' heat and a film's interfaces are left out.", "known_error": "It usually reads low, and it failed its check on changes. For about 35 chalcogenide glasses and films at room temperature, it gave a median of about 0.75 of the measured value, and 0.6 to 1.15 for eight in ten. Most bulk selenides read about 0.7, as did Ge₂Sb₂Te₅, the best-measured film, while one laboratory's films and two Te-rich glasses mostly read high. It followed the changes among bulk Ge–Ga–Se glasses, but among like tellurides it did worse than assuming none. Other temperatures are unchecked, and many such glasses soften or crystallise below 600 K.", "at_300_k_w_per_m_k": 0.189, "along_x_y_and_z_at_300_k_w_per_m_k": [0.18, 0.187, 0.199], "by_temperature_w_per_m_k": {"100 K": 0.154, "150 K": 0.171, "200 K": 0.18, "250 K": 0.186, "300 K": 0.189, "400 K": 0.192, "500 K": 0.194, "600 K": 0.195}}, "dielectric_response": {"method": "Perturbation theory in r²SCAN+rVV10 by our DFT code, on one shifted k-point, with the ions' part from the harmonic modes at Γ. One soft mode can dominate that part in a cell.", "known_error": "These weren't checked against measurements, and defect levels in a quenched cell's gap can inflate them. In 99 chalcogenide cells the electronic constant was a median 6% above that of a method in VASP, and the static one 9%.", "electronic_dielectric_constant": 6.89, "static_dielectric_constant": 10.2, "mean_born_charges_e": {"Ge": 2.63, "S": -1.52, "Te": -0.13}}, "run_times": ["r²SCAN+rVV10 relaxation, perturbation theory with a field and Allen–Feldman sums in our DFT code (100 atoms): 680 s on 16 vCPUs (AMD EPYC)."]}